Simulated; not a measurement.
{"series": "Loss of X from Ga(OtBu)X2 as a radical, in the gas", "what_changes": "the ligand X", "about": "These values are gathered from the members' own records, and the series may have further members that aren't given here. A pair of members is compared in the methods that have both. The methods disagree on it if two put it in opposite orders, each by more than any stated margin, and it's otherwise too close to tell if one is within that margin. Signs are counted likewise. A percentage is null where the mean size is within the margin. Agreement between methods doesn't show that they're right.", "quantities": [{"quantity": "the reaction's enthalpy at 298 K, in kJ/mol", "methods_and_checks": ["Single points, in Gaussian bases, on PBE0-D3(BJ) structures, with shared vibrational and spin–orbit terms. CCSD(T) is in a triple-zeta basis, with MP2's correction to quadruple zeta. A member may never have been made. The check that follows covers only the members that are marked as within it. On 36 measured main-group bond enthalpies (nearly all to H, halogens or alkyls, and none of them to Ga or In), ωB97M-V is off by a mean of 10 kJ/mol (3.1%), and passes the marks that were set beforehand."], "members": [{"member": "GaH2(OtBu) (X = H)", "ωB97M-V": 329.8, "PBE0-D3(BJ)": 314.8, "r²SCAN-D4": 316.6, "ωB97M(2)": 331.3, "CCSD(T)": 335.3}, {"member": "GaMe2(OtBu) (X = Me)", "ωB97M-V": 311.7, "PBE0-D3(BJ)": 300.0, "r²SCAN-D4": 283.2, "ωB97M(2)": 314.7, "CCSD(T)": 313.9}, {"member": "GaCl2(OtBu) (X = Cl)", "ωB97M-V": 408.8, "PBE0-D3(BJ)": 402.1, "r²SCAN-D4": 401.2, "ωB97M(2)": 410.8, "CCSD(T)": 410.7}], "agreement": {"margin": 4.0, "all methods": {"on_each_member's_sign": {"agree": 3, "disagree": 0}, "on_each_pair's_order": {"agree": 3, "disagree": 0}}, "PBE0-D3(BJ) against ωB97M-V": {"on_each_member's_sign": {"agree": 3, "disagree": 0}, "on_each_pair's_order": {"agree": 3, "disagree": 0}, "mean_difference": -11.1, "mean_absolute_difference_as_percent_of_the_mean_size": 3.2, "mean_absolute_difference_in_changes_between_members_as_percent_of_their_mean_size": 8.5}, "r²SCAN-D4 against ωB97M-V": {"on_each_member's_sign": {"agree": 3, "disagree": 0}, "on_each_pair's_order": {"agree": 3, "disagree": 0}, "mean_difference": -16.4, "mean_absolute_difference_as_percent_of_the_mean_size": 4.7, "mean_absolute_difference_in_changes_between_members_as_percent_of_their_mean_size": 21.5}, "ωB97M(2) against ωB97M-V": {"on_each_member's_sign": {"agree": 3, "disagree": 0}, "on_each_pair's_order": {"agree": 3, "disagree": 0}, "mean_difference": 2.17, "mean_absolute_difference_as_percent_of_the_mean_size": 0.6, "mean_absolute_difference_in_changes_between_members_as_percent_of_their_mean_size": 1.5}, "CCSD(T) against ωB97M-V": {"on_each_member's_sign": {"agree": 3, "disagree": 0}, "on_each_pair's_order": {"agree": 3, "disagree": 0}, "mean_difference": 3.2, "mean_absolute_difference_as_percent_of_the_mean_size": 0.9, "mean_absolute_difference_in_changes_between_members_as_percent_of_their_mean_size": 3.7}}}, {"quantity": "the length of the bond that breaks, in Å", "methods_and_checks": ["Relaxed in PBE0-D3(BJ), in the DFT code. On 33 measured gas-phase bond lengths, PBE0-D3(BJ) is off by a mean of 0.009 Å (0.5%), and passes the marks that were set beforehand."], "members": [{"member": "GaH2(OtBu) (X = H)", "PBE0-D3(BJ)": 1.549}, {"member": "GaMe2(OtBu) (X = Me)", "PBE0-D3(BJ)": 1.956}, {"member": "GaCl2(OtBu) (X = Cl)", "PBE0-D3(BJ)": 2.12}]}]}